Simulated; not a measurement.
{"formula": "MgAg4Ga3", "space_group": "C2/m", "property": "orbital make-up of the electronic states", "method": {"name": "r²SCAN, with Löwdin's projections of the states", "program": "our DFT code", "known_error": "In our tests on 61 crystals, our DFT code and VASP agreed within 0.05 eV on a centre and 1 point on a share nine times in ten, but another choice of orbitals often changes a share by 10 to 60% of itself, and typically moves a centre by 0.1 eV, or by 0.3 for an early metal's d and 0.7 for a metal's p."}, "notes": ["Our DFT code projects the states on free atoms' orbitals, made orthogonal by Löwdin's method, and our own script averages over energy, so counts and shares are approximate.", "A shell's centre is the mean energy of the middle 80% of its filled states, over all its element's atoms, and its marks are the means around their 10% and 90% points. Its count includes its share of the bonds, so a formally empty shell has one too.", "Energies are from the Fermi level, and states are counted down to −12 eV, or −17 for Ga 4s and Ga 4p. A shell may have gaps between its marks, so its centre is a mean and needn't be a level. Weight in a distant band can pull a mark far out, and the centre too.", "Densities of states are of both spins, and are converged to about 5%, except beside narrow peaks and in dips. Those at the Fermi level are averaged over about 0.1 eV, so beside a steep edge they take in its tail.", "The rest of the states lies in shells that aren't named, such as most elements' outer s, or in no orbital, as between the atoms. Most metals' empty p shells aren't projected on, so their neighbours' counts and shares take in part of that weight."], "structure": {"cell": {"a": 16.711, "b": 4.112, "c": 4.125, "beta": 103.91}, "sites": [["Mg", "2a", 0, 0, 0], ["Ag", "4i", 0.1264, 0, 0.6238], ["Ag", "4i", 0.3735, 0, 0.8758], ["Ga", "2d", 0, 0.5, 0.5], ["Ga", "4i", 0.2495, 0, 0.2497]], "relaxed_in": "r²SCAN", "starting_structure": "a calculated one from the Alexandria database"}, "values": {"filled_shells": {"Ag 4d": {"electrons_per_atom": 9.8, "centre_eV": -5.34, "lower_mark_eV": -6.4, "upper_mark_eV": -4.2}, "Ga 4s": {"electrons_per_atom": 1.4, "centre_eV": -6.16, "lower_mark_eV": -9.3, "upper_mark_eV": -1.0}, "Ga 4p": {"electrons_per_atom": 2.5, "centre_eV": -3.47, "lower_mark_eV": -7.4, "upper_mark_eV": -0.6}}, "states_at_the_fermi_level_per_eV_per_atom": 0.28, "mean_states_per_eV_per_atom_in_ranges_from_the_fermi_level": {"−1.5 to 0 eV": 0.32, "−0.3 to 0 eV": 0.3, "0 to 0.3 eV": 0.27, "0 to 1.5 eV": 0.29}, "shares_at_the_fermi_level_percent": {"Ga 4p": 52, "Ga 4s": 16, "Ag 4d": 10, "the rest": 22}, "states_at_the_fermi_level_per_eV_per_atom_of_its_element": {"Ag 4d": 0.055, "Ga 4s": 0.12, "Ga 4p": 0.39}}, "ground_state": {"method": "r²SCAN", "program": "our DFT code", "energy_above_hull_meV_per_atom": 61, "magnetic_order": "none"}, "notes_on_the_results": {"notes": ["Within 1.5 eV of the Fermi level the density of states, per eV and atom and averaged over about 0.1 eV, is highest (0.35) at −0.60 eV. Within 1.5 eV of the Fermi level it is lowest (0.27) at +0.10 eV.", "The remaining notes are on the crystal's structure and ground state.", "The crystal's structure is within 0.1 Å of space group I4/mmm."]}, "run_times": {"this_property": ["Our DFT code, r²SCAN single point with density of states (8 atoms, 9×9×9 k-mesh, 4,624-point k-mesh for the density of states): 53 s on 16 vCPUs (AMD EPYC)."]}}